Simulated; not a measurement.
{"formula": "Ca2In2S5", "space_group": "P-3m1", "property": "spin–orbit splittings at the band edges", "method": {"name": "r²SCAN with spin–orbit coupling", "program": "dft", "known_error": "In our tests on 11 semiconductors with no atom heavier than tellurium, r²SCAN's split-off energies were typically 5% under the measured ones (in Carrier and Wei, arXiv:cond-mat/0403409), while its gaps are usually too narrow, and its spin splittings have had only one test against measurement (Sakano et al., arXiv:1205.3005)."}, "notes": ["The bands, and so the gap, were made self-consistent with spin–orbit coupling, with no atom moved.", "The crystal has an inversion, which with time reversal keeps every level twofold, so no band's spins are split.", "The remaining notes are on the crystal's structure and ground state.", "The gap in r²SCAN+rVV10 is typically 20 to 30% too narrow, by our tests."], "values": {"r²SCAN_gap_without_the_coupling_eV": 1.14, "r²SCAN_gap_with_the_coupling_eV": 1.11, "valence_top_at": "Γ", "conduction_bottom_at": "Γ", "valence_spin_splitting_meV": 0, "valence_spin_splitting_coefficient_α_eV_Å": 0, "conduction_spin_splitting_meV": 0, "conduction_spin_splitting_coefficient_α_eV_Å": 0}, "structure": {"cell": {"a": 4.014, "c": 16.074}, "sites": [["Ca", "2d", "1/3", "2/3", 0.1024], ["In", "2d", "1/3", "2/3", 0.6567], ["S", "1a", 0, 0, 0], ["S", "2d", "1/3", "2/3", 0.4081], ["S", "2d", "1/3", "2/3", 0.8041]], "relaxed_in": "r²SCAN+rVV10", "starting_structure": "a calculated one, made by putting other elements into a structure from the Materials Project or the Crystallography Open Database and relaxing it with the learned potential PET-OMat"}, "ground_state": {"method": "r²SCAN+rVV10", "program": "dft", "energy_above_hull_meV_per_atom": 40, "magnetic_order": "none"}, "notes_on_the_results": {"notes": ["Without the coupling, neither edge is a threefold level that lies clear of the other bands, so no split-off energy is given."]}, "run_times": {"this_property": ["r²SCAN single point, 2 runs (9 atoms): 8 s (72 k-points) and 8 s (225 k-points) on 4 vCPUs (AMD EPYC).", "r²SCAN single point with band energies, 2 runs (9 atoms, 72 k-points): 7 s (bands at 4 k-points) and 17 s (bands at 59 k-points) on 4 vCPUs (AMD EPYC).", "r²SCAN+SOC single point with band energies (9 atoms, 72 k-points, with a search for the band edges over many further k-points): 9 s on 16 vCPUs (AMD EPYC).", "Together these used 5.1 vCPU-minutes."]}}